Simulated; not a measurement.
{"formula": "MgPd2Pt4", "space_group": "C2/m", "property": "orbital make-up of the electronic states", "method": {"name": "r²SCAN, with Löwdin's projections of the states", "program": "our DFT code", "known_error": "In our tests on 61 crystals, our DFT code and VASP agreed within 0.05 eV on a centre and 1 point on a share nine times in ten, but another choice of orbitals often changes a share by 10 to 60% of itself, and typically moves a centre by 0.1 eV, or by 0.3 for an early metal's d and 0.7 for a metal's p."}, "notes": ["Our DFT code projects the states on free atoms' orbitals, made orthogonal by Löwdin's method, and our own script averages over energy, so counts and shares are approximate.", "A shell's centre is the mean energy of the middle 80% of its filled states, over all its element's atoms, and its marks are the means around their 10% and 90% points. Its count includes its share of the bonds, so a formally empty shell has one too.", "Energies are from the Fermi level, and states are counted down to −12 eV. A shell may have gaps between its marks, so its centre is a mean and needn't be a level. Weight in a distant band can pull a mark far out, and the centre too.", "Densities of states are of both spins, and are converged to about 5%, except beside narrow peaks and in dips. Those at the Fermi level are averaged over about 0.1 eV, so beside a steep edge they take in its tail.", "The rest of the states lies in shells that aren't named, such as most elements' outer s, or in no orbital, as between the atoms. Most metals' empty p shells aren't projected on, so their neighbours' counts and shares take in part of that weight.", "These states are calculated without spin–orbit coupling, which would split Pt 5d."], "structure": {"cell": {"a": 8.683, "b": 3.952, "c": 6.293, "beta": 99.87}, "sites": [["Mg", "2a", 0, 0, 0], ["Pd", "4i", 0.2881, 0, 0.8607], ["Pt", "4i", 0.1432, 0, 0.4256], ["Pt", "4i", 0.4293, 0, 0.2875]], "relaxed_in": "r²SCAN", "starting_structure": "a calculated one from the Alexandria database"}, "values": {"filled_shells": {"Pd 4d": {"electrons_per_atom": 9.4, "centre_eV": -2.74, "lower_mark_eV": -4.9, "upper_mark_eV": -0.7}, "Pt 5d": {"electrons_per_atom": 9.0, "centre_eV": -3.13, "lower_mark_eV": -5.6, "upper_mark_eV": -0.6}}, "states_at_the_fermi_level_per_eV_per_atom": 1.1, "mean_states_per_eV_per_atom_in_ranges_from_the_fermi_level": {"−1.5 to 0 eV": 1.3, "−0.3 to 0 eV": 1.24, "0 to 0.3 eV": 0.76, "0 to 1.5 eV": 0.43}, "shares_at_the_fermi_level_percent": {"Pt 5d": 62, "Pd 4d": 32, "the rest": 7}, "states_at_the_fermi_level_per_eV_per_atom_of_its_element": {"Pd 4d": 1.22, "Pt 5d": 1.19}}, "ground_state": {"method": "r²SCAN", "program": "our DFT code", "energy_above_hull_meV_per_atom": 58, "magnetic_order": "none"}, "notes_on_the_results": {"notes": ["Within 1.5 eV of the Fermi level the density of states, per eV and atom and averaged over about 0.1 eV, is highest (1.67) at the lower end of that range. Within 1.5 eV of the Fermi level it is lowest (0.29) at +0.70 eV."]}, "run_times": {"this_property": ["Our DFT code, r²SCAN single point with density of states (7 atoms, 600 k-points, 3,564-point k-mesh for the density of states): 35 s on 16 vCPUs (AMD EPYC)."]}}